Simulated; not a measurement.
{"material": "PdH on Si(111)", "family": "metallic compounds on silicon and germanium", "design": {"semiconductor": "Si", "face": "(111)", "contact": "PdH"}, "name": "PdH on Si(111)", "semiconductor": "Si", "semiconductor_face": "(111)", "contact": "PdH", "contact_structure": "relaxed from COD 1539199", "contact_space_group": "Fm-3m", "spin": "none, so any magnetic order is left out", "terminating_element": null, "segregated_element": null, "method": "Periodic cells of alternating semiconductor and contact, each with two interfaces and its own orientation of the contact, which takes the strain. The learned potential PET-MAD chose each cell's endings and arrangement. Our DFT code then relaxed all but the semiconductor's middle in r²SCAN (PAW, 480 eV). A barrier joins r²SCAN's Fermi level to the bulk's HSE06 band edges through the electrostatic potential in that middle, with spin–orbit coupling in the valence edge. It and the interface energy are means of the cell's two interfaces. The interface energy is against the bulk semiconductor and the strained contact, whose strain energy is the learned potential's, at the chemical potentials given, which are in the middle of any range that is left free, and against the pure element for any added atoms. That with no reservoir has each cell at the potentials that favour it least, of those that the two crystals allow. A relaxation has settled once its forces are under 0.12 eV/Å and the next step promises under 0.03 eV, or once they are under 0.35 eV/Å and two steps have gained under 0.03 eV.", "check_against_measurements": {"summary": "This method failed its comparison with measurements on such contacts. Against published barriers of 12 compound contacts on Si and Ge, half of them sputtered nitrides and most with one reading, it was 0.30 eV off (root mean square). The difference between two contacts was 0.36 eV off, which is worse than the 0.26 eV of predicting none, and had the right sign in only 7 of 18 pairs that differ by 0.2 eV or more. Three of the nitrides, including the worst miss, had an amorphous layer at the interface, which the calculation lacks, but it fails without them too. SiGe and interface energies are unchecked. So these values are this method's, and aren't known to be a real contact's.", "properties": {}}, "notes": ["every interface is clean and at 0 K; the search lets the outer 3 to 4 Å of each crystal mix, which for a reactive metal can take up most or all of the contact, as that may be only 11 Å thick", "the search is short and can miss the lowest arrangement, and the barriers have no image lowering or band bending", "the k-mesh is shifted to leave out the zone's centre, so states at a band's very edge aren't sampled; a negative barrier means that the Fermi level lies in the band, and its size is rough", "VASP supplied the band edges' small steps from the k-mesh to the true extrema, and the spin–orbit shift"], "caution": "Some of these results are doubtful; see the notes after them.", "electron_barrier_eV": 0.61, "hole_barrier_eV": 0.51, "hse06_band_gap_eV": 1.12, "interface_energy_J_per_m2": -1.04, "interface_energy_with_no_reservoir_J_per_m2": -0.94, "values_are": "means over the cells", "cells_without_a_result": 0, "barrier_standard_error_eV": 0.08, "barrier_standard_error_is": "from the 0.14 eV by which such a contact's cells usually scatter", "chemical_potentials_against_the_elements_eV": {"Si": 0.0, "Pd": -0.07, "H": -0.07}, "cells": [{"contact_face": "(111)", "contact_strains_percent": [0.3, 0.3], "area_angstrom2": 51.3, "formula": "H35Pd46Si66", "electron_barrier_eV": 0.74, "hole_barrier_eV": 0.38, "interface_energy_J_per_m2": -1.23, "rough_electron_barriers_at_the_semiconductors_upper_and_lower_faces_from_the_field_in_its_middle_eV": [0.87, 0.61], "depth_of_the_deepest_atom_whose_bonding_differs_from_the_bulks_angstrom": 3.9, "k_mesh": [4, 4, 1], "largest_force_eV_per_angstrom": 0.085, "relaxation_settled": true, "thickest_mixed_layer_angstrom": 3.3, "contact_atoms": 81, "contact_atoms_over_3.6_angstrom_from_the_semiconductors": 37, "structure_from_the_learned_potential": {"lattice_angstrom": [[7.693, 0.0, 0.0], [-3.846, 6.662, 0.0], [4.369, -1.902, 40.618]], "species": ["Pd", "Pd", "Pd", "Pd", "Pd", "Pd", "Pd", "H", "H", "H", "H", "H", "H", "Si", "Si", "H", "Pd", "Pd", "Pd", "Pd", "Pd", "Pd", "Pd", "Si", "Pd", "Si", "Si", "Si", "Pd", "Si", "Si", "Si", "Si", "Si", "Si", "Si", "Si", "Si", "Si", "Si", "Si", "Si", "Si", "Si", "Si", "Si", "Si", "Si", "Si", "Si", "Si", "Si", "Si", "Si", "Si", "Si", "Si", "Si", "Si", "Si", "Si", "Si", "Si", "Si", "Si", "Si", "Si", "Si", "Si", "Si", "Si", "Si", "Si", "Si", "Si", "Si", "Si", "Si", "Si", "Si", "Si", "Si", "Si", "Si", "Si", "Pd", "Pd", "Pd", "Pd", "Pd", "Si", "Si", "Si", "Pd", "H", "Pd", "Pd", "Pd", "Pd", "H", "Si", "H", "H", "H", "H", "H", "Pd", "Pd", "Pd", "Pd", "Pd", "Pd", "H", "H", "H", "H", "H", "H", "H", "Pd", "Pd", "Pd", "Pd", "Pd", "Pd", "Pd", "H", "H", "H", "H", "H", "H", "H", "Pd", "Pd", "Pd", "Pd", "Pd", "Pd", "Pd", "H", "H", "H", "H", "H", "H", "H"], "cartesian_positions_angstrom": [[2.867, 2.947, -15.029], [0.133, 1.935, -15.224], [2.351, 0.023, -15.036], [0.764, 4.868, -14.955], [5.175, 1.04, -15.018], [-2.106, 3.878, -14.871], [3.46, 5.707, -14.77], [-0.358, 3.541, -14.525], [1.659, 1.68, -14.466], [0.171, 6.305, -14.109], [3.511, 1.338, -14.831], [-2.59, 5.469, -14.035], [7.064, 0.664, -14.05], [2.255, 4.262, -13.152], [5.203, 2.442, -13.064], [2.532, 0.989, -12.801], [-0.169, 3.392, -12.636], [0.752, 0.765, -12.618], [5.838, 0.001, -12.474], [-0.646, 6.045, -12.395], [4.471, 4.669, -12.038], [3.183, 2.217, -11.708], [1.589, 4.505, -10.696], [0.759, 2.231, -10.702], [5.942, 2.171, -10.687], [-1.11, 4.498, -10.572], [3.316, 6.392, -10.517], [4.393, 0.237, -10.464], [1.858, 0.112, -9.974], [1.863, 3.496, -8.416], [-1.862, 3.341, -8.389], [3.842, 6.605, -8.196], [3.85, 0.051, -8.172], [1.9, 1.251, -7.536], [3.874, 4.382, -7.492], [5.809, 1.162, -7.447], [-0.012, 4.481, -7.427], [1.923, 1.11, -5.104], [0.0, 4.442, -5.104], [5.77, 1.11, -5.104], [3.846, 4.442, -5.104], [3.846, 2.221, -4.318], [1.923, 5.552, -4.318], [0.0, 2.221, -4.318], [-1.923, 5.552, -4.318], [3.846, 2.221, -1.963], [1.923, 5.552, -1.963], [0.0, 2.221, -1.963], [-1.923, 5.552, -1.963], [-1.923, 3.331, -1.178], [-3.846, 6.662, -1.178], [1.923, 3.331, -1.178], [0.0, 6.662, -1.178], [-1.923, 3.331, 1.178], [-3.846, 6.662, 1.178], [1.923, 3.331, 1.178], [0.0, 6.662, 1.178], [0.0, 4.442, 1.963], [1.923, 1.11, 1.963], [3.846, 4.442, 1.963], [5.77, 1.11, 1.963], [0.0, 4.442, 4.318], [1.923, 1.11, 4.318], [3.846, 4.442, 4.318], [5.77, 1.11, 4.318], [1.923, 5.552, 5.104], [3.846, 2.221, 5.104], [-1.923, 5.552, 5.104], [0.0, 2.221, 5.104], [1.908, 5.556, 7.453], [3.849, 2.213, 7.461], [-0.006, 2.224, 7.466], [-1.932, 5.541, 7.474], [1.93, 3.336, 8.222], [3.83, 6.66, 8.241], [-0.011, 6.657, 8.265], [5.762, 3.32, 8.281], [1.93, 3.345, 10.569], [-0.013, 0.039, 10.619], [-0.024, 6.64, 10.637], [-1.892, 3.303, 10.674], [3.843, 4.452, 11.39], [1.919, 1.148, 11.394], [0.036, 4.426, 11.453], [5.724, 1.073, 11.513], [3.669, 6.149, 13.286], [5.152, 3.697, 13.415], [1.851, 1.611, 13.697], [0.263, 4.329, 13.79], [5.095, 0.85, 13.824], [2.754, 3.973, 13.956], [-1.782, 5.844, 14.099], [-0.53, 1.994, 14.132], [3.65, 2.578, 15.69], [0.364, 4.693, 15.705], [0.495, 0.469, 15.823], [2.094, 5.32, 15.888], [-0.498, 6.408, 15.904], [-1.202, 3.426, 15.963], [2.39, 1.252, 16.241], [5.654, 1.128, 16.369], [-2.327, 4.252, 17.203], [-3.588, 6.195, 17.372], [3.356, 3.118, 17.414], [0.683, 2.285, 17.494], [1.516, 5.1, 17.676], [2.306, 1.804, 18.094], [-2.138, 5.667, 18.183], [4.955, 2.819, 18.22], [0.344, 3.882, 18.27], [-0.449, 1.093, 18.294], [4.704, -0.031, 18.294], [1.477, 0.522, 19.327], [3.938, 1.526, 19.145], [1.593, 3.604, 19.692], [-0.447, 5.369, 18.935], [-1.034, 2.407, 19.566], [4.528, 4.49, 19.745], [2.355, 6.416, 19.815], [3.387, 3.24, 20.626], [-1.533, 4.123, 20.645], [3.984, 6.063, 20.631], [5.625, 1.328, 20.694], [1.245, 5.117, 20.717], [2.864, 0.36, 20.588], [0.684, 2.276, 20.752], [2.354, 1.931, 21.487], [4.926, 2.779, 21.652], [2.917, 4.818, 21.496], [4.501, 0.063, 21.52], [0.015, 3.829, 21.648], [-1.727, 5.651, 21.627], [-0.102, 0.95, 21.807], [4.522, 4.456, 23.123], [-0.468, 5.426, 23.059], [1.238, 0.718, 23.151], [-0.962, 2.607, 23.199], [2.343, 6.4, 23.065], [3.959, 1.661, 23.066], [1.737, 3.553, 23.233], [3.383, 3.243, 23.887], [-1.563, 4.155, 23.962], [3.996, 6.055, 23.639], [5.605, 1.31, 23.828], [1.22, 5.174, 23.892], [2.942, 0.327, 23.949], [0.677, 2.294, 24.036]]}, "structure_relaxed_in_r2scan": {"lattice_angstrom": [[7.693, 0.0, 0.0], [-3.846, 6.662, 0.0], [5.274, -0.599, 40.667]], "species": ["Pd", "Pd", "Pd", "Pd", "Pd", "Pd", "Pd", "H", "H", "H", "H", "H", "H", "Si", "Si", "H", "Pd", "Pd", "Pd", "Pd", "Pd", "Pd", "Pd", "Si", "Pd", "Si", "Si", "Si", "Pd", "Si", "Si", "Si", "Si", "Si", "Si", "Si", "Si", "Si", "Si", "Si", "Si", "Si", "Si", "Si", "Si", "Si", "Si", "Si", "Si", "Si", "Si", "Si", "Si", "Si", "Si", "Si", "Si", "Si", "Si", "Si", "Si", "Si", "Si", "Si", "Si", "Si", "Si", "Si", "Si", "Si", "Si", "Si", "Si", "Si", "Si", "Si", "Si", "Si", "Si", "Si", "Si", "Si", "Si", "Si", "Si", "Pd", "Pd", "Pd", "Pd", "Pd", "Si", "Si", "Si", "Pd", "H", "Pd", "Pd", "Pd", "Pd", "H", "Si", "H", "H", "H", "H", "H", "Pd", "Pd", "Pd", "Pd", "Pd", "Pd", "H", "H", "H", "H", "H", "H", "H", "Pd", "Pd", "Pd", "Pd", "Pd", "Pd", "Pd", "H", "H", "H", "H", "H", "H", "H", "Pd", "Pd", "Pd", "Pd", "Pd", "Pd", "Pd", "H", "H", "H", "H", "H", "H", "H"], "cartesian_positions_angstrom": [[2.988, 2.763, -14.752], [0.188, 1.839, -15.16], [2.37, -0.094, -15.085], [0.782, 4.716, -15.051], [5.166, 0.887, -15.064], [-2.034, 3.748, -14.946], [3.468, 5.595, -14.838], [-0.332, 3.446, -14.542], [1.686, 1.452, -14.433], [0.131, 6.197, -14.347], [3.488, 1.204, -15.7], [-2.535, 5.364, -14.25], [6.833, 0.566, -14.425], [2.151, 4.294, -13.155], [5.109, 2.356, -13.135], [2.508, 0.882, -12.793], [-0.159, 3.344, -12.643], [0.758, 0.68, -12.547], [5.833, 0.013, -12.499], [-0.639, 5.963, -12.371], [4.442, 4.553, -12.181], [3.136, 2.104, -11.704], [1.65, 4.503, -10.725], [0.762, 2.25, -10.712], [5.928, 2.152, -10.716], [-1.345, 4.492, -10.613], [3.341, 6.368, -10.547], [4.406, 0.16, -10.458], [1.862, 0.146, -9.903], [1.856, 3.481, -8.4], [-1.873, 3.363, -8.382], [3.843, 6.597, -8.19], [3.853, 0.048, -8.161], [1.892, 1.25, -7.503], [3.859, 4.381, -7.483], [5.803, 1.167, -7.462], [-0.026, 4.483, -7.422], [1.923, 1.11, -5.104], [0.0, 4.442, -5.104], [5.77, 1.11, -5.104], [3.846, 4.442, -5.104], [3.846, 2.221, -4.318], [1.923, 5.552, -4.318], [0.0, 2.221, -4.318], [-1.923, 5.552, -4.318], [3.846, 2.221, -1.963], [1.923, 5.552, -1.963], [0.0, 2.221, -1.963], [-1.923, 5.552, -1.963], [-1.923, 3.331, -1.178], [-3.846, 6.662, -1.178], [1.923, 3.331, -1.178], [0.0, 6.662, -1.178], [-1.923, 3.331, 1.178], [-3.846, 6.662, 1.178], [1.923, 3.331, 1.178], [0.0, 6.662, 1.178], [0.0, 4.442, 1.963], [1.923, 1.11, 1.963], [3.846, 4.442, 1.963], [5.77, 1.11, 1.963], [0.0, 4.442, 4.318], [1.923, 1.11, 4.318], [3.846, 4.442, 4.318], [5.77, 1.11, 4.318], [1.923, 5.552, 5.104], [3.846, 2.221, 5.104], [-1.923, 5.552, 5.104], [0.0, 2.221, 5.104], [1.918, 5.559, 7.452], [3.864, 2.213, 7.465], [0.016, 2.241, 7.463], [-1.922, 5.548, 7.476], [1.954, 3.345, 8.237], [3.833, 6.677, 8.219], [0.001, 6.659, 8.274], [5.776, 3.325, 8.275], [1.951, 3.337, 10.596], [-0.018, 0.024, 10.58], [0.003, 6.622, 10.654], [-1.892, 3.313, 10.658], [3.858, 4.47, 11.39], [1.921, 1.11, 11.354], [0.042, 4.402, 11.461], [5.746, 1.095, 11.493], [3.579, 6.242, 13.25], [5.045, 3.837, 13.499], [1.742, 1.761, 13.636], [0.219, 4.357, 13.837], [5.007, 0.983, 13.803], [2.679, 4.088, 13.961], [-1.799, 6.034, 13.949], [-0.619, 2.044, 14.089], [3.463, 2.597, 15.693], [0.341, 4.773, 15.695], [0.476, 0.553, 15.788], [2.078, 5.366, 15.945], [-0.548, 6.393, 15.839], [-1.307, 3.36, 15.97], [2.278, 1.183, 16.277], [5.476, 1.105, 16.382], [-2.46, 4.13, 17.16], [-3.695, 6.12, 17.236], [3.23, 3.029, 17.444], [0.581, 2.169, 17.51], [1.337, 4.976, 17.671], [2.202, 1.702, 18.109], [-2.241, 5.574, 18.11], [4.853, 2.696, 18.189], [0.185, 3.749, 18.306], [-0.575, 0.948, 18.26], [4.552, -0.167, 18.285], [1.353, 0.355, 19.348], [3.752, 1.434, 19.125], [1.554, 3.507, 19.644], [-0.692, 5.134, 19.055], [-1.233, 2.319, 19.332], [4.409, 4.448, 19.716], [2.246, 6.438, 19.711], [3.268, 3.179, 20.534], [-1.642, 4.098, 20.571], [3.882, 6.008, 20.59], [5.532, 1.273, 20.658], [1.15, 5.048, 20.719], [2.751, 0.28, 20.581], [0.609, 2.215, 20.746], [2.22, 1.822, 21.491], [4.836, 2.792, 21.514], [2.814, 4.77, 21.463], [4.336, -0.081, 21.6], [-0.04, 3.807, 21.585], [-2.218, 5.573, 21.568], [-0.399, 1.142, 21.88], [4.407, 4.454, 22.97], [-0.542, 5.442, 23.051], [1.083, 0.718, 23.147], [-1.047, 2.599, 23.082], [2.182, 6.375, 23.059], [3.84, 1.651, 22.978], [1.652, 3.568, 23.258], [3.338, 3.217, 23.822], [-1.66, 4.211, 23.769], [3.771, 5.926, 23.71], [5.482, 1.338, 23.712], [1.097, 5.175, 23.936], [2.834, 0.373, 23.729], [0.501, 2.417, 23.984]]}}, {"contact_face": "(111)", "contact_strains_percent": [0.3, 0.3], "area_angstrom2": 51.3, "formula": "H35Pd46Si64", "electron_barrier_eV": 0.57, "hole_barrier_eV": 0.55, "interface_energy_J_per_m2": -1.1, "rough_electron_barriers_at_the_semiconductors_upper_and_lower_faces_from_the_field_in_its_middle_eV": [0.74, 0.39], "depth_of_the_deepest_atom_whose_bonding_differs_from_the_bulks_angstrom": 3.9, "k_mesh": [4, 4, 1], "largest_force_eV_per_angstrom": 0.035, "relaxation_settled": true, "thickest_mixed_layer_angstrom": 2.8, "contact_atoms": 81, "contact_atoms_over_3.6_angstrom_from_the_semiconductors": 44, "structure_from_the_learned_potential": {"lattice_angstrom": [[7.693, 0.0, 0.0], [-3.846, 6.662, 0.0], [1.486, -0.174, 39.752]], "species": ["Pd", "Pd", "Pd", "Pd", "Pd", "Pd", "Pd", "H", "H", "H", "H", "H", "H", "H", "Pd", "Pd", "Pd", "Pd", "Pd", "Pd", "Si", "Si", "Si", "Si", "Pd", "Pd", "Pd", "Si", "Si", "Si", "Si", "Si", "Si", "Si", "Si", "Si", "Si", "Si", "Si", "Si", "Si", "Si", "Si", "Si", "Si", "Si", "Si", "Si", "Si", "Si", "Si", "Si", "Si", "Si", "Si", "Si", "Si", "Si", "Si", "Si", "Si", "Si", "Si", "Si", "Si", "Si", "Si", "Si", "Si", "Si", "Si", "Si", "Si", "Si", "Si", "Si", "Si", "Si", "Si", "Si", "Si", "Si", "Si", "Pd", "Pd", "Pd", "Pd", "Pd", "Si", "Si", "Si", "Pd", "Pd", "Pd", "Pd", "Si", "H", "H", "Pd", "H", "H", "H", "H", "H", "Pd", "Pd", "Pd", "Pd", "Pd", "Pd", "H", "H", "H", "H", "H", "H", "H", "Pd", "Pd", "Pd", "Pd", "Pd", "Pd", "Pd", "H", "H", "H", "H", "H", "H", "H", "Pd", "Pd", "Pd", "Pd", "Pd", "Pd", "Pd", "H", "H", "H", "H", "H", "H", "H"], "cartesian_positions_angstrom": [[-1.397, 6.656, -17.877], [-2.096, 3.897, -17.885], [3.374, 5.796, -17.656], [0.737, 4.77, -17.676], [0.104, 2.001, -17.673], [2.88, 2.861, -17.677], [5.121, 1.058, -17.606], [0.777, 0.335, -17.172], [1.648, 6.132, -16.889], [3.371, 1.234, -17.003], [3.988, 4.135, -16.975], [-0.95, 5.036, -16.929], [1.276, 3.171, -16.796], [6.284, 2.167, -16.588], [1.177, 0.47, -15.426], [-0.725, 3.665, -15.411], [0.1, 6.351, -15.302], [4.191, 4.406, -15.186], [6.21, 1.041, -14.91], [1.903, 3.078, -14.935], [4.105, 2.095, -14.41], [1.967, 5.332, -14.147], [-1.656, 5.415, -14.064], [0.218, 2.085, -13.66], [2.548, 0.94, -13.039], [3.908, 6.217, -13.008], [5.686, 3.296, -12.945], [1.932, 5.505, -11.606], [3.91, 2.27, -11.476], [-1.899, 5.548, -11.404], [0.061, 2.264, -11.298], [3.923, 0.022, -10.748], [2.011, 3.384, -10.614], [3.808, 6.671, -10.581], [-1.88, 3.347, -10.494], [0.006, 6.663, -8.33], [1.937, 3.344, -8.26], [3.847, 6.65, -8.224], [-1.923, 3.334, -8.162], [1.94, 1.113, -7.486], [0.019, 4.463, -7.469], [5.758, 1.091, -7.462], [3.838, 4.441, -7.437], [1.923, 1.11, -5.104], [0.0, 4.442, -5.104], [5.77, 1.11, -5.104], [3.846, 4.442, -5.104], [3.846, 2.221, -4.318], [1.923, 5.552, -4.318], [0.0, 2.221, -4.318], [-1.923, 5.552, -4.318], [3.846, 2.221, -1.963], [1.923, 5.552, -1.963], [0.0, 2.221, -1.963], [-1.923, 5.552, -1.963], [-1.923, 3.331, -1.178], [-3.846, 6.662, -1.178], [1.923, 3.331, -1.178], [0.0, 6.662, -1.178], [-1.923, 3.331, 1.178], [-3.846, 6.662, 1.178], [1.923, 3.331, 1.178], [0.0, 6.662, 1.178], [0.0, 4.442, 1.963], [1.923, 1.11, 1.963], [3.846, 4.442, 1.963], [5.77, 1.11, 1.963], [0.0, 4.442, 4.318], [1.923, 1.11, 4.318], [3.846, 4.442, 4.318], [5.77, 1.11, 4.318], [1.923, 5.552, 5.104], [3.846, 2.221, 5.104], [-1.923, 5.552, 5.104], [0.0, 2.221, 5.104], [-1.775, 5.639, 7.461], [0.005, 2.232, 7.467], [2.209, 5.519, 7.481], [3.957, 2.486, 7.476], [4.111, 0.152, 7.542], [0.203, 0.07, 8.412], [-1.775, 3.475, 8.423], [1.892, 3.317, 8.366], [2.816, 1.08, 9.358], [0.408, 5.232, 9.364], [4.55, 3.038, 10.528], [2.978, 5.748, 10.533], [1.412, 3.039, 10.737], [4.851, 0.586, 10.783], [0.919, 0.593, 10.858], [-0.932, 3.838, 10.881], [6.745, 1.677, 11.917], [-2.427, 5.256, 12.182], [2.912, 1.161, 12.168], [0.616, 5.299, 12.191], [3.049, 4.015, 12.291], [-0.856, 6.112, 13.011], [6.168, 2.256, 13.686], [4.378, 2.864, 13.907], [-2.227, 4.324, 13.929], [1.508, 6.198, 13.884], [3.239, 1.484, 14.029], [1.029, 3.337, 13.948], [0.385, 0.464, 14.032], [2.204, 4.59, 14.434], [6.446, 0.8, 14.662], [-0.125, 6.511, 14.691], [1.517, 1.786, 14.676], [-0.631, 3.684, 14.422], [-2.923, 5.663, 14.931], [-1.605, 6.794, 16.014], [3.292, 5.942, 16.183], [0.386, 5.066, 16.188], [-0.102, 2.087, 16.257], [4.909, 1.134, 16.231], [5.333, 4.115, 16.298], [2.594, 2.985, 16.309], [0.968, 3.406, 17.009], [5.905, 2.478, 16.98], [3.227, 1.449, 17.066], [-1.184, 5.27, 17.114], [3.687, 4.265, 17.158], [0.421, 0.58, 17.228], [1.606, 6.199, 17.031], [1.384, 1.572, 18.532], [6.722, 0.833, 18.578], [-0.074, 6.599, 18.721], [-0.723, 3.938, 18.396], [4.292, 2.68, 17.996], [4.871, 5.618, 18.82], [1.998, 4.624, 18.037], [0.506, 4.988, 19.44], [5.435, 4.038, 19.534], [2.66, 3.056, 19.606], [-1.699, 6.9, 19.58], [3.235, 5.939, 19.668], [-0.078, 2.135, 19.553], [4.914, 1.191, 19.512], [1.138, 3.081, 20.664], [6.049, 2.57, 20.625], [3.306, 1.54, 20.39], [-1.02, 5.008, 20.611], [3.482, 4.332, 20.631], [0.371, 0.287, 21.026], [1.485, 6.259, 20.43]]}, "structure_relaxed_in_r2scan": {"lattice_angstrom": [[7.693, 0.0, 0.0], [-3.846, 6.662, 0.0], [1.403, -0.174, 39.863]], "species": ["Pd", "Pd", "Pd", "Pd", "Pd", "Pd", "Pd", "H", "H", "H", "H", "H", "H", "H", "Pd", "Pd", "Pd", "Pd", "Pd", "Pd", "Si", "Si", "Si", "Si", "Pd", "Pd", "Pd", "Si", "Si", "Si", "Si", "Si", "Si", "Si", "Si", "Si", "Si", "Si", "Si", "Si", "Si", "Si", "Si", "Si", "Si", "Si", "Si", "Si", "Si", "Si", "Si", "Si", "Si", "Si", "Si", "Si", "Si", "Si", "Si", "Si", "Si", "Si", "Si", "Si", "Si", "Si", "Si", "Si", "Si", "Si", "Si", "Si", "Si", "Si", "Si", "Si", "Si", "Si", "Si", "Si", "Si", "Si", "Si", "Pd", "Pd", "Pd", "Pd", "Pd", "Si", "Si", "Si", "Pd", "Pd", "Pd", "Pd", "Si", "H", "H", "Pd", "H", "H", "H", "H", "H", "Pd", "Pd", "Pd", "Pd", "Pd", "Pd", "H", "H", "H", "H", "H", "H", "H", "Pd", "Pd", "Pd", "Pd", "Pd", "Pd", "Pd", "H", "H", "H", "H", "H", "H", "H", "Pd", "Pd", "Pd", "Pd", "Pd", "Pd", "Pd", "H", "H", "H", "H", "H", "H", "H"], "cartesian_positions_angstrom": [[-1.401, 6.643, -17.882], [-2.077, 3.898, -17.917], [3.404, 5.775, -17.702], [0.773, 4.736, -17.724], [0.136, 1.978, -17.754], [2.948, 2.844, -17.657], [5.153, 1.044, -17.6], [0.81, 0.329, -17.156], [1.696, 6.105, -16.987], [3.414, 1.188, -17.042], [4.03, 4.146, -16.989], [-0.845, 4.958, -16.884], [1.323, 3.16, -16.894], [6.245, 2.47, -16.907], [1.081, 0.496, -15.412], [-0.793, 3.697, -15.43], [0.028, 6.37, -15.324], [4.147, 4.455, -15.184], [6.132, 1.072, -14.865], [1.85, 3.104, -15.0], [4.047, 2.136, -14.453], [1.934, 5.37, -14.17], [-1.689, 5.456, -14.037], [0.166, 2.128, -13.679], [2.486, 1.03, -13.071], [3.882, 6.22, -12.978], [5.606, 3.327, -12.949], [1.936, 5.496, -11.607], [3.896, 2.222, -11.443], [-1.89, 5.536, -11.398], [0.071, 2.248, -11.304], [3.922, -0.013, -10.722], [2.01, 3.371, -10.617], [3.822, 6.661, -10.574], [-1.883, 3.323, -10.518], [0.008, 6.645, -8.318], [1.934, 3.334, -8.258], [3.845, 6.65, -8.223], [-1.934, 3.326, -8.181], [1.941, 1.104, -7.485], [0.01, 4.447, -7.469], [5.753, 1.089, -7.463], [3.832, 4.44, -7.444], [1.923, 1.11, -5.104], [0.0, 4.442, -5.104], [5.77, 1.11, -5.104], [3.846, 4.442, -5.104], [3.846, 2.221, -4.318], [1.923, 5.552, -4.318], [0.0, 2.221, -4.318], [-1.923, 5.552, -4.318], [3.846, 2.221, -1.963], [1.923, 5.552, -1.963], [0.0, 2.221, -1.963], [-1.923, 5.552, -1.963], [-1.923, 3.331, -1.178], [-3.846, 6.662, -1.178], [1.923, 3.331, -1.178], [0.0, 6.662, -1.178], [-1.923, 3.331, 1.178], [-3.846, 6.662, 1.178], [1.923, 3.331, 1.178], [0.0, 6.662, 1.178], [0.0, 4.442, 1.963], [1.923, 1.11, 1.963], [3.846, 4.442, 1.963], [5.77, 1.11, 1.963], [0.0, 4.442, 4.318], [1.923, 1.11, 4.318], [3.846, 4.442, 4.318], [5.77, 1.11, 4.318], [1.923, 5.552, 5.104], [3.846, 2.221, 5.104], [-1.923, 5.552, 5.104], [0.0, 2.221, 5.104], [-2.009, 5.509, 7.438], [-0.076, 2.235, 7.507], [1.99, 5.579, 7.444], [3.789, 2.395, 7.438], [3.782, 0.013, 7.807], [0.012, 0.019, 8.329], [-1.984, 3.343, 8.411], [1.806, 3.362, 8.379], [3.506, 1.41, 9.686], [0.862, 5.507, 9.716], [5.232, 3.278, 10.813], [3.563, 6.004, 10.648], [1.843, 3.229, 10.827], [5.503, 0.86, 10.954], [1.544, 0.782, 10.901], [-0.312, 4.039, 11.442], [7.43, 1.702, 12.262], [-1.951, 5.575, 12.375], [3.439, 1.502, 12.367], [1.331, 5.628, 12.409], [3.517, 4.209, 12.447], [-0.397, 6.451, 13.041], [6.299, 2.334, 13.869], [4.648, 3.073, 14.298], [-2.005, 4.561, 14.149], [1.695, 6.247, 14.156], [3.5, 1.676, 14.221], [1.339, 3.413, 14.007], [0.458, 0.676, 14.058], [2.439, 4.629, 14.697], [6.583, 0.941, 14.88], [0.005, 6.57, 14.819], [1.712, 1.893, 14.795], [-0.334, 3.866, 13.972], [-2.789, 5.846, 15.065], [-1.558, 7.03, 15.911], [3.366, 6.055, 16.313], [0.353, 5.31, 16.258], [-0.144, 2.131, 16.416], [5.018, 1.194, 16.34], [5.308, 4.198, 16.469], [2.519, 3.236, 16.094], [0.965, 3.468, 17.097], [5.93, 2.591, 17.129], [3.278, 1.514, 17.206], [-1.149, 5.36, 17.254], [3.7, 4.353, 17.238], [0.443, 0.647, 17.364], [1.619, 6.294, 17.207], [1.383, 1.64, 18.698], [6.643, 0.821, 18.729], [-0.372, 6.777, 18.344], [-0.501, 3.798, 18.229], [4.147, 2.842, 18.318], [4.801, 5.635, 18.868], [1.963, 4.759, 18.219], [0.5, 4.986, 19.544], [5.366, 4.089, 19.634], [2.663, 3.056, 19.661], [-1.689, 6.908, 19.666], [3.189, 5.958, 19.74], [-0.104, 2.195, 19.626], [4.916, 1.23, 19.684], [1.162, 3.125, 20.721], [5.973, 2.571, 20.672], [3.298, 1.557, 20.49], [-1.041, 5.108, 20.554], [3.457, 4.426, 20.758], [0.473, 0.463, 21.332], [1.39, 6.278, 20.516]]}}, {"contact_face": "(111)", "contact_strains_percent": [1.3, 1.3], "area_angstrom2": 89.7, "formula": "H60Pd74Si98", "electron_barrier_eV": 0.51, "hole_barrier_eV": 0.61, "interface_energy_J_per_m2": -0.8, "depth_of_the_deepest_atom_whose_bonding_differs_from_the_bulks_angstrom": 4.0, "k_mesh": [4, 4, 1], "largest_force_eV_per_angstrom": 0.051, "relaxation_settled": true, "thickest_mixed_layer_angstrom": 2.7, "contact_atoms": 134, "contact_atoms_over_3.6_angstrom_from_the_semiconductors": 78, "structure_from_the_learned_potential": {"lattice_angstrom": [[-1.923, 9.993, 0.0], [-7.693, -6.662, 0.0], [1.509, 6.782, 35.992]], "species": ["Pd", "Pd", "Pd", "Pd", "Pd", "Pd", "Pd", "Pd", "Pd", "Pd", "Pd", "H", "H", "H", "H", "H", "H", "H", "H", "H", "H", "H", "Pd", "Si", "Pd", "Pd", "Si", "Pd", "Pd", "Pd", "Pd", "Pd", "Pd", "H", "Si", "Si", "Si", "Si", "Si", "Pd", "Pd", "Pd", "Pd", "Pd", "Si", "Si", "Si", "Si", "Si", "Si", "Si", "Si", "Si", "Si", "Si", "Si", "Si", "Si", "Si", "Si", "Si", "Si", "Si", "Si", "Si", "Si", "Si", "Si", "Si", "Si", "Si", "Si", "Si", "Si", "Si", "Si", "Si", "Si", "Si", "Si", "Si", "Si", "Si", "Si", "Si", "Si", "Si", "Si", "Si", "Si", "Si", "Si", "Si", "Si", "Si", "Si", "Si", "Si", "Si", "Si", "Si", "Si", "Si", "Si", "Si", "Si", "Si", "Si", "Si", "Si", "Si", "Si", "Si", "Si", "Si", "Si", "Si", "Si", "Si", "Si", "Si", "Si", "Si", "Si", "Si", "Si", "Si", "Si", "Pd", "Pd", "Pd", "Si", "Si", "Si", "Si", "Si", "Si", "Si", "Pd", "Pd", "Pd", "Pd", "Pd", "Pd", "Pd", "Pd", "Pd", "Pd", "H", "H", "H", "H", "H", "H", "H", "H", "H", "H", "H", "H", "Pd", "Pd", "Pd", "Pd", "Pd", "Pd", "Pd", "Pd", "Pd", "Pd", "Pd", "Pd", "H", "H", "H", "H", "H", "H", "H", "H", "H", "H", "H", "H", "Pd", "Pd", "Pd", "Pd", "Pd", "Pd", "Pd", "Pd", "Pd", "Pd", "Pd", "Pd", "H", "H", "H", "H", "H", "H", "H", "H", "H", "H", "H", "H", "Pd", "Pd", "Pd", "Pd", "Pd", "Pd", "Pd", "Pd", "Pd", "Pd", "Pd", "Pd", "H", "H", "H", "H", "H", "H", "H", "H", "H", "H", "H", "H"], "cartesian_positions_angstrom": [[-1.579, 7.473, -14.544], [-8.434, 3.708, -14.507], [-4.342, -0.789, -14.536], [-1.571, -0.268, -14.529], [-6.477, 1.354, -14.461], [-5.477, -3.606, -14.386], [-4.375, 6.804, -14.343], [-0.68, 2.719, -14.335], [-3.438, 2.159, -14.339], [-7.316, -1.34, -14.254], [-5.645, 4.036, -13.998], [-5.784, 5.869, -13.738], [-2.783, -1.482, -13.799], [-2.712, 6.313, -13.767], [-1.847, 9.156, -13.708], [-5.6, -1.94, -13.77], [-4.731, 0.881, -13.812], [-6.785, -4.662, -13.665], [-3.961, 3.643, -13.558], [-0.928, 4.341, -13.55], [-2.062, 2.401, -13.324], [-1.743, 0.167, -12.887], [-1.761, 5.675, -12.351], [-7.178, 0.057, -12.357], [-8.28, 2.131, -12.223], [-5.082, 1.452, -12.119], [-6.428, 3.633, -11.672], [-5.227, -1.334, -11.97], [-5.947, 6.027, -11.843], [-1.836, -1.405, -11.85], [-6.601, -5.065, -11.767], [-3.944, 4.051, -11.705], [-1.821, 1.449, -11.648], [-0.609, 2.654, -11.188], [-3.757, 6.323, -10.903], [-3.626, 0.059, -10.822], [-1.788, 3.79, -10.66], [-0.156, -0.118, -10.644], [-5.912, -3.128, -10.551], [-7.543, -1.275, -10.372], [-1.794, 7.446, -10.019], [-6.693, 1.856, -9.956], [-3.612, -2.126, -9.796], [-3.819, 2.168, -9.635], [-3.777, 6.622, -8.378], [-7.714, 0.04, -8.308], [-1.884, 3.393, -8.29], [-3.808, -0.031, -8.279], [-0.004, 0.01, -8.287], [-5.756, 3.3, -8.283], [-5.782, -3.334, -8.212], [-5.755, 1.084, -7.491], [-7.676, 4.421, -7.494], [-7.675, -2.167, -7.45], [-1.91, 1.139, -7.488], [-3.841, 4.436, -7.507], [-1.933, 7.798, -7.448], [-3.821, -2.281, -7.421], [-7.693, -2.221, -5.104], [-1.923, 7.773, -5.104], [-5.77, 1.11, -5.104], [-7.693, 4.442, -5.104], [-1.923, 1.11, -5.104], [-3.846, 4.442, -5.104], [-3.846, -2.221, -5.104], [-5.77, -1.11, -4.318], [-7.693, 2.221, -4.318], [-3.846, 2.221, -4.318], [-5.77, 5.552, -4.318], [-7.693, -4.442, -4.318], [-1.923, 5.552, -4.318], [-1.923, -1.11, -4.318], [-5.77, -1.11, -1.963], [-7.693, 2.221, -1.963], [-3.846, 2.221, -1.963], [-5.77, 5.552, -1.963], [-7.693, -4.442, -1.963], [-1.923, 5.552, -1.963], [-1.923, -1.11, -1.963], [-3.846, 0.0, -1.178], [-5.77, 3.331, -1.178], [-1.923, 3.331, -1.178], [-3.846, 6.662, -1.178], [-5.77, -3.331, -1.178], [-7.693, 0.0, -1.178], [-1.923, 9.993, -1.178], [-3.846, 0.0, 1.178], [-5.77, 3.331, 1.178], [-1.923, 3.331, 1.178], [-3.846, 6.662, 1.178], [-5.77, -3.331, 1.178], [-7.693, 0.0, 1.178], [-1.923, 9.993, 1.178], [-1.923, 1.11, 1.963], [-3.846, 4.442, 1.963], [-7.693, -2.221, 1.963], [-1.923, 7.773, 1.963], [-3.846, -2.221, 1.963], [-5.77, 1.11, 1.963], [-7.693, 4.442, 1.963], [-1.923, 1.11, 4.318], [-3.846, 4.442, 4.318], [-7.693, -2.221, 4.318], [-1.923, 7.773, 4.318], [-3.846, -2.221, 4.318], [-5.77, 1.11, 4.318], [-7.693, 4.442, 4.318], [-7.693, -4.442, 5.104], [-1.923, 5.552, 5.104], [-5.77, -1.11, 5.104], [-7.693, 2.221, 5.104], [-1.923, -1.11, 5.104], [-3.846, 2.221, 5.104], [-5.77, 5.552, 5.104], [-5.849, -1.126, 7.411], [-5.771, 5.521, 7.422], [-7.649, 2.24, 7.446], [-2.0, 5.551, 7.454], [-7.759, -4.418, 7.494], [-1.931, -1.099, 7.491], [-3.826, 2.227, 7.531], [-7.773, 0.018, 8.161], [-9.558, 3.338, 8.25], [-3.888, -0.034, 8.299], [-5.812, -3.39, 8.285], [-3.887, 6.684, 8.304], [-5.751, 3.261, 8.399], [-1.946, 3.397, 8.424], [-2.0, 0.889, 9.607], [-5.53, -1.262, 9.767], [-5.903, 5.423, 9.794], [-7.742, 0.042, 10.487], [-9.378, 3.398, 10.611], [-3.98, 6.825, 10.684], [-6.063, -3.607, 10.724], [-5.628, 2.966, 10.832], [-1.95, 3.803, 10.834], [-3.711, -0.222, 10.95], [-0.457, 2.07, 11.697], [-5.83, 0.721, 11.713], [-1.605, -1.047, 11.739], [-3.415, 2.061, 11.716], [-2.004, 6.086, 11.68], [-7.329, -1.934, 11.77], [-7.385, 4.336, 11.859], [-4.108, -2.561, 11.831], [-4.319, 4.69, 11.922], [-8.36, 1.795, 11.954], [-3.146, 4.573, 13.41], [-8.368, 3.378, 13.504], [-1.747, 7.375, 13.462], [-4.559, -1.177, 13.572], [-6.466, 1.096, 13.516], [-5.547, 3.881, 13.576], [-3.737, 1.639, 13.519], [-0.708, 2.14, 13.582], [-1.648, -0.525, 13.623], [-4.67, 6.714, 13.586], [-5.566, -3.945, 13.609], [-7.437, -1.747, 13.626], [-7.845, -0.031, 14.164], [-5.884, 5.549, 14.228], [-2.067, 1.117, 14.305], [-6.832, 2.761, 14.262], [-1.165, 3.864, 14.157], [-5.816, -2.256, 14.232], [-6.827, -4.994, 14.372], [-2.964, -1.656, 14.297], [-3.024, 6.132, 14.295], [-4.903, 0.501, 14.384], [-3.983, 3.286, 14.386], [-2.004, 8.901, 14.419], [-7.096, -3.695, 15.83], [-8.269, 1.812, 15.76], [-1.422, 5.498, 14.933], [-2.335, 2.84, 15.243], [-3.388, 0.256, 15.567], [-0.399, 0.534, 16.081], [-3.308, 7.824, 15.897], [-4.278, 4.93, 16.045], [-5.202, 2.228, 15.958], [-6.132, -0.546, 15.848], [-4.238, -2.837, 15.938], [-7.174, 4.428, 16.038], [-2.653, 4.425, 16.705], [-1.74, -0.544, 16.804], [-4.555, 6.656, 16.726], [-5.582, 3.867, 16.742], [-6.582, 1.106, 16.697], [-3.655, 1.623, 16.788], [-4.583, -1.17, 16.736], [-5.523, -3.894, 16.736], [-8.424, 3.327, 16.835], [-1.713, 7.239, 16.75], [-7.432, -1.686, 16.647], [-0.768, 2.216, 16.751], [-1.045, 3.891, 17.498], [-1.922, 8.503, 18.146], [-2.647, 5.907, 17.722], [-3.952, 3.196, 18.43], [-4.865, 0.549, 18.429], [-2.231, 1.022, 17.879], [-2.992, -1.714, 17.601], [-5.88, 5.449, 18.355], [-6.919, 2.505, 17.967], [-7.801, -0.093, 17.441], [-5.892, -2.13, 17.678], [-6.842, -5.077, 18.451], [-4.302, 4.912, 19.183], [-3.256, 0.031, 19.233], [-4.186, -2.84, 19.115], [-7.176, 4.467, 19.284], [-8.123, 1.665, 19.211], [-5.326, 2.189, 19.147], [-6.162, -0.611, 19.083], [-7.15, -3.358, 19.131], [-0.42, 0.622, 19.365], [-3.237, 7.779, 19.218], [-1.369, 5.49, 19.056], [-2.373, 2.75, 19.195], [-2.608, 4.395, 19.896], [-1.685, -0.586, 19.978], [-4.607, 6.727, 20.065], [-5.673, 3.724, 20.249], [-6.56, 0.866, 20.196], [-3.529, 1.221, 20.662], [-4.489, -1.493, 20.44], [-5.614, -3.779, 20.059], [-8.573, 3.169, 20.309], [-1.72, 6.969, 20.166], [-7.386, -1.717, 19.936], [-0.745, 2.333, 20.116]]}, "structure_relaxed_in_r2scan": {"lattice_angstrom": [[-1.923, 9.993, 0.0], [-7.693, -6.662, 0.0], [1.563, 6.509, 35.999]], "species": ["Pd", "Pd", "Pd", "Pd", "Pd", "Pd", "Pd", "Pd", "Pd", "Pd", "Pd", "H", "H", "H", "H", "H", "H", "H", "H", "H", "H", "H", "Pd", "Si", "Pd", "Pd", "Si", "Pd", "Pd", "Pd", "Pd", "Pd", "Pd", "H", "Si", "Si", "Si", "Si", "Si", "Pd", "Pd", "Pd", "Pd", "Pd", "Si", "Si", "Si", "Si", "Si", "Si", "Si", "Si", "Si", "Si", "Si", "Si", "Si", "Si", "Si", "Si", "Si", "Si", "Si", "Si", "Si", "Si", "Si", "Si", "Si", "Si", "Si", "Si", "Si", "Si", "Si", "Si", "Si", "Si", "Si", "Si", "Si", "Si", "Si", "Si", "Si", "Si", "Si", "Si", "Si", "Si", "Si", "Si", "Si", "Si", "Si", "Si", "Si", "Si", "Si", "Si", "Si", "Si", "Si", "Si", "Si", "Si", "Si", "Si", "Si", "Si", "Si", "Si", "Si", "Si", "Si", "Si", "Si", "Si", "Si", "Si", "Si", "Si", "Si", "Si", "Si", "Si", "Si", "Si", "Pd", "Pd", "Pd", "Si", "Si", "Si", "Si", "Si", "Si", "Si", "Pd", "Pd", "Pd", "Pd", "Pd", "Pd", "Pd", "Pd", "Pd", "Pd", "H", "H", "H", "H", "H", "H", "H", "H", "H", "H", "H", "H", "Pd", "Pd", "Pd", "Pd", "Pd", "Pd", "Pd", "Pd", "Pd", "Pd", "Pd", "Pd", "H", "H", "H", "H", "H", "H", "H", "H", "H", "H", "H", "H", "Pd", "Pd", "Pd", "Pd", "Pd", "Pd", "Pd", "Pd", "Pd", "Pd", "Pd", "Pd", "H", "H", "H", "H", "H", "H", "H", "H", "H", "H", "H", "H", "Pd", "Pd", "Pd", "Pd", "Pd", "Pd", "Pd", "Pd", "Pd", "Pd", "Pd", "Pd", "H", "H", "H", "H", "H", "H", "H", "H", "H", "H", "H", "H"], "cartesian_positions_angstrom": [[-1.525, 7.517, -14.45], [-8.476, 3.686, -14.473], [-4.32, -0.807, -14.594], [-1.59, -0.258, -14.596], [-6.444, 1.342, -14.433], [-5.509, -3.647, -14.358], [-4.314, 6.66, -14.04], [-0.725, 2.744, -14.412], [-3.483, 2.132, -14.337], [-7.281, -1.348, -14.268], [-5.699, 3.996, -13.928], [-5.871, 5.852, -13.682], [-2.718, -1.562, -13.983], [-2.601, 6.298, -13.828], [-1.958, 9.159, -13.799], [-5.52, -1.929, -13.831], [-4.737, 0.931, -13.765], [-6.907, -4.668, -13.672], [-4.036, 3.621, -13.564], [-0.88, 4.387, -13.525], [-2.09, 2.423, -13.337], [-1.844, 0.15, -12.942], [-1.739, 5.631, -12.349], [-7.151, -0.002, -12.357], [-8.189, 2.114, -12.115], [-5.129, 1.415, -12.05], [-6.404, 3.59, -11.572], [-5.172, -1.412, -11.99], [-5.984, 5.943, -11.748], [-1.834, -1.362, -11.894], [-6.648, -5.063, -11.746], [-3.91, 3.994, -11.683], [-1.808, 1.492, -11.718], [-0.454, 2.588, -11.24], [-3.765, 6.313, -10.99], [-3.602, 0.036, -10.84], [-1.717, 3.784, -10.672], [-0.175, -0.136, -10.635], [-5.91, -3.128, -10.498], [-7.487, -1.236, -10.333], [-1.864, 7.419, -10.022], [-6.645, 1.802, -9.793], [-3.488, -2.112, -9.788], [-3.709, 2.113, -9.639], [-3.759, 6.607, -8.387], [-7.74, 0.037, -8.264], [-1.853, 3.355, -8.298], [-3.779, -0.04, -8.255], [-0.007, 0.009, -8.276], [-5.739, 3.306, -8.224], [-5.814, -3.342, -8.174], [-5.731, 1.048, -7.511], [-7.682, 4.417, -7.482], [-7.692, -2.175, -7.43], [-1.897, 1.123, -7.473], [-3.802, 4.435, -7.526], [-1.941, 7.794, -7.442], [-3.817, -2.303, -7.434], [-7.693, -2.221, -5.104], [-1.923, 7.773, -5.104], [-5.77, 1.11, -5.104], [-7.693, 4.442, -5.104], [-1.923, 1.11, -5.104], [-3.846, 4.442, -5.104], [-3.846, -2.221, -5.104], [-5.77, -1.11, -4.318], [-7.693, 2.221, -4.318], [-3.846, 2.221, -4.318], [-5.77, 5.552, -4.318], [-7.693, -4.442, -4.318], [-1.923, 5.552, -4.318], [-1.923, -1.11, -4.318], [-5.77, -1.11, -1.963], [-7.693, 2.221, -1.963], [-3.846, 2.221, -1.963], [-5.77, 5.552, -1.963], [-7.693, -4.442, -1.963], [-1.923, 5.552, -1.963], [-1.923, -1.11, -1.963], [-3.846, 0.0, -1.178], [-5.77, 3.331, -1.178], [-1.923, 3.331, -1.178], [-3.846, 6.662, -1.178], [-5.77, -3.331, -1.178], [-7.693, 0.0, -1.178], [-1.923, 9.993, -1.178], [-3.846, 0.0, 1.178], [-5.77, 3.331, 1.178], [-1.923, 3.331, 1.178], [-3.846, 6.662, 1.178], [-5.77, -3.331, 1.178], [-7.693, 0.0, 1.178], [-1.923, 9.993, 1.178], [-1.923, 1.11, 1.963], [-3.846, 4.442, 1.963], [-7.693, -2.221, 1.963], [-1.923, 7.773, 1.963], [-3.846, -2.221, 1.963], [-5.77, 1.11, 1.963], [-7.693, 4.442, 1.963], [-1.923, 1.11, 4.318], [-3.846, 4.442, 4.318], [-7.693, -2.221, 4.318], [-1.923, 7.773, 4.318], [-3.846, -2.221, 4.318], [-5.77, 1.11, 4.318], [-7.693, 4.442, 4.318], [-7.693, -4.442, 5.104], [-1.923, 5.552, 5.104], [-5.77, -1.11, 5.104], [-7.693, 2.221, 5.104], [-1.923, -1.11, 5.104], [-3.846, 2.221, 5.104], [-5.77, 5.552, 5.104], [-5.827, -1.086, 7.417], [-5.761, 5.555, 7.42], [-7.66, 2.266, 7.458], [-1.994, 5.577, 7.458], [-7.719, -4.418, 7.475], [-1.937, -1.109, 7.473], [-3.819, 2.238, 7.511], [-7.771, 0.043, 8.169], [-9.596, 3.34, 8.235], [-3.852, -0.007, 8.278], [-5.794, -3.356, 8.285], [-3.88, 6.701, 8.331], [-5.728, 3.305, 8.344], [-1.909, 3.396, 8.338], [-2.05, 1.018, 9.689], [-5.527, -1.205, 9.763], [-5.899, 5.5, 9.805], [-7.824, 0.004, 10.5], [-9.445, 3.362, 10.588], [-3.973, 6.871, 10.746], [-6.053, -3.645, 10.749], [-5.541, 3.073, 10.768], [-1.771, 3.642, 10.726], [-3.788, -0.084, 10.961], [-0.404, 2.008, 11.794], [-5.922, 0.89, 11.666], [-1.715, -0.96, 11.758], [-3.447, 2.211, 11.775], [-2.076, 5.818, 11.629], [-7.281, -1.949, 11.793], [-7.427, 4.209, 11.786], [-4.154, -2.471, 11.844], [-4.59, 4.844, 12.147], [-8.595, 1.676, 11.961], [-3.25, 4.614, 13.397], [-8.373, 3.348, 13.632], [-1.677, 7.422, 13.569], [-4.549, -1.303, 13.546], [-6.443, 1.024, 13.562], [-5.581, 3.951, 13.606], [-3.66, 1.663, 13.602], [-0.731, 2.093, 13.676], [-1.65, -0.531, 13.65], [-4.675, 6.633, 13.713], [-5.587, -3.958, 13.749], [-7.418, -1.815, 13.64], [-7.812, -0.068, 14.138], [-5.929, 5.577, 14.492], [-2.079, 1.093, 14.37], [-6.81, 2.726, 14.233], [-1.168, 3.836, 14.15], [-5.825, -2.272, 14.322], [-6.826, -5.021, 14.467], [-2.939, -1.675, 14.356], [-2.993, 6.142, 14.31], [-4.874, 0.462, 14.349], [-4.002, 3.291, 14.457], [-2.0, 8.931, 14.5], [-7.116, -3.576, 16.021], [-8.273, 1.891, 15.81], [-1.395, 5.473, 14.875], [-2.384, 2.973, 15.271], [-3.407, 0.052, 15.403], [-0.442, 0.514, 16.062], [-3.355, 7.886, 15.656], [-4.309, 4.899, 16.12], [-5.23, 2.311, 15.796], [-6.034, -0.55, 15.798], [-4.337, -3.026, 15.712], [-7.228, 4.497, 16.005], [-2.675, 4.376, 16.723], [-1.734, -0.552, 16.837], [-4.497, 6.646, 16.794], [-5.62, 3.827, 16.802], [-6.594, 1.08, 16.663], [-3.711, 1.605, 16.846], [-4.55, -1.171, 16.723], [-5.53, -3.9, 16.856], [-8.434, 3.334, 16.918], [-1.708, 7.242, 16.737], [-7.461, -1.735, 16.628], [-0.792, 2.201, 16.854], [-1.016, 3.925, 17.63], [-1.918, 8.434, 18.137], [-2.764, 5.968, 17.595], [-3.95, 3.164, 18.479], [-4.717, 0.618, 18.287], [-2.207, 1.036, 17.759], [-2.968, -1.737, 17.76], [-5.922, 5.276, 18.244], [-6.982, 2.445, 17.914], [-7.854, -0.122, 17.408], [-5.565, -2.076, 17.962], [-6.835, -5.099, 18.511], [-4.339, 4.928, 19.151], [-3.177, 0.076, 19.263], [-4.191, -2.772, 19.117], [-7.178, 4.47, 19.33], [-8.101, 1.619, 19.197], [-5.287, 2.16, 19.177], [-6.116, -0.593, 19.014], [-7.16, -3.351, 19.212], [-0.363, 0.622, 19.524], [-3.244, 7.79, 19.225], [-1.363, 5.501, 18.963], [-2.349, 2.801, 19.273], [-2.614, 4.487, 19.871], [-1.644, -0.573, 20.06], [-4.582, 6.662, 20.042], [-5.68, 3.488, 20.464], [-6.577, 0.843, 20.118], [-3.576, 1.128, 20.811], [-4.447, -1.543, 20.677], [-5.523, -3.798, 20.011], [-8.571, 3.032, 20.383], [-1.644, 6.82, 20.417], [-7.419, -1.603, 19.761], [-0.72, 2.382, 20.186]]}}], "notes_on_the_results": {"notes": ["in all of its cells the two crystals have mixed, so the interface isn't abrupt: the barrier there is that of the mixed layer found, and not of the contact's own crystal and face, and the interface energy includes the heat of that reaction, as far as this thin cell and short search let it go", "the search could add or remove atoms at the chemical potentials given, as if from a reservoir, and the interface energy includes what that gained; had the two crystals been their only source, with pure elements left over, the same cells would give −0.94 J/m², or less if those elements reacted in turn"]}, "run_times": ["structure search with the learned potential PET-MAD, 3 runs (145 to 232 atoms): 525 to 1,668 s each on 16 vCPUs (AMD EPYC, Intel Xeon).", "r²SCAN relaxation in our DFT code, 3 runs (145 to 232 atoms): 389 to 545 s each on 16 vCPUs (AMD EPYC, Intel Xeon).", "r²SCAN single point in our DFT code (147 atoms): 447 s on 16 vCPUs (AMD EPYC).", "r²SCAN single point in our DFT code (145 atoms): 121 s on 16 vCPUs (AMD EPYC).", "r²SCAN single point in our DFT code (232 atoms): 334 s on 60 vCPUs (Intel Xeon)."]}